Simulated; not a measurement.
{"material": "amorphous Zn₇₉In₁₂Ga₉ oxide", "family": "amorphous oxide semiconductors", "design": {"base": "Zn", "second": "Ga", "second_percent": 9, "third": "In", "third_percent": 12, "fourth": null, "fourth_percent": 0}, "nominal_atomic_percent": {"Ga": 4.28, "In": 5.7, "O": 52.49, "Zn": 37.53}, "method": "The learned potential PET-MAD-S 1.6 cooled 6 melts of about 100 atoms (starting temperature 2100 to 2700 K) at 46 to 160 K/ps, with its pressure corrected to DFT's, to 45% of their starting temperature, and then to 300 K in a few ps. r²SCAN+rVV10 then relaxed each glass's atoms and volume at 0 K. Springs kept the hot anions from pairing. So fast a quench leaves more disorder than a real glass has, and the composition may really crystallise or unmix. VASP then calculated the cells in r²SCAN+rVV10 at one k-point, without spin. A cell counts as relaxed if no force is over 0.15 eV/Å. A learned potential proposes how the ions follow a strain or a field, and directions in which it slides are pinned. That can leave one cell's modulus a fifth too high. The moduli are Voigt's averages, an upper bound. Neighbours are counted within 1.32 times the cation's usual distance to its three nearest anions, and their means are over the cations. The mean bond length averages each kind of bond's median. The formation energy is from the elements' crystals and molecules, whose runs had their own cutoff and k-meshes, with no correction. The electrons' responses are plain r²SCAN's. ε∞ is from our DFT code, by perturbation theory on a 3×3×3 mesh, with the cells as VASP had relaxed them. The ions' part of κ is VASP's, with Born charges from a finite field at one k-point. The spectrum is VASP's, of independent electrons on a 3×3×3 mesh, with the empty bands raised by HSE06's shift. Tauc's line is fitted where α is 30,000 to 200,000 per cm, and no gap is given where it ends well below the cells' lowest transitions. The index is at 633 nm, from our DFT code's ε∞, with that spectrum's dispersion.", "check_against_measurements": {"summary": "Against measurements on dense films and bulk glasses of oxides and oxynitrides, this method's mean error, and its root-mean-square error in a change, were: density 1% low and 5% (45 cases); Young's modulus 18% low and 21% (29 cases); index 1% high and 3% (34 cases); dielectric constant κ 3% low and 37% (76 cases); Tauc gap 13% low and 23% (31 cases, and 1 with no value). Over amorphous materials of all sorts, they were 1% high and 2% for 50 bond lengths, and 1% high and 13% for 53 coordination numbers. No formation energy or thermal conductivity was compared. Those cases had ε∞ from VASP's finite field at one k-point, so the index and κ with our DFT code's ε∞ haven't been compared with measurements.", "properties": {"density": {"bar": "met", "least_change_taken_as_resolved": "12%"}, "Young's modulus": {"bar": "missed, with an error in a change of 21% (23% among films), against a bar of 11% and 64% for predicting no change", "least_change_taken_as_resolved": "26%"}, "refractive index": {"bar": "missed, with an error in a change of 4.1% among films, against a bar of 3.5% and 19% for predicting no change", "least_change_taken_as_resolved": "7%"}, "dielectric constant κ": {"bar": "missed, with an error in a change of 37% (45% among films), against a bar of 15% and 90% for predicting no change", "least_change_taken_as_resolved": "57%"}, "mean bond length": {"bar": "missed, with an error in a change of 2.7% among films, against a bar of 2% and 22% for predicting no change", "least_change_taken_as_resolved": "4%"}, "mean coordination number": {"bar": "missed, with an error in a change of 13% (15% among films), against a bar of 10% and 69% for predicting no change", "least_change_taken_as_resolved": "17%"}}}, "density_g_per_cm3": {"mean": 5.709, "standard_error": 0.039, "cells": 6}, "youngs_modulus_gpa": {"mean": 93.616, "standard_error": 2.019, "cells": 6}, "refractive_index": {"mean": 2.14, "standard_error": 0.008, "cells": 4}, "static_dielectric_constant": {"mean": 13.002, "standard_error": 0.542, "cells": 4}, "mean_coordination": {"mean": 4.294, "standard_error": 0.022, "cells": 6}, "mean_bond_length_angstrom": {"mean": 1.997, "standard_error": 0.002, "cells": 6}, "formation_energy_ev_per_atom": {"mean": -1.619, "standard_error": 0.004, "cells": 6}, "reuss_lower_bound_on_youngs_modulus_gpa": 86.667, "neighbours": {"Ga": {"O": {"number": 4.154, "median_distance_angstrom": 1.863}}, "In": {"O": {"number": 5.471, "median_distance_angstrom": 2.147}}, "O": {"Ga": {"number": 0.342, "median_distance_angstrom": 1.863}, "In": {"number": 0.589, "median_distance_angstrom": 2.147}, "Zn": {"number": 2.956, "median_distance_angstrom": 1.983}}, "Zn": {"O": {"number": 4.133, "median_distance_angstrom": 1.983}}}, "notes_on_the_results": {"remarks": ["1 of the 6 melts showed Bragg peaks at first, and ended amorphous only when cooled again, faster.", "HSE06's highest filled and lowest empty levels at Γ, which may be a defect's, lie 2.42, 2.47, 2.29, 2.43 eV apart in the cells. It puts the six levels on each side of the gap 1.26 eV further apart, on average, than r²SCAN does.", "No Tauc gap is given, since the fitted line ends below the cells' lowest transitions.", "The cells' own indices are 2.134, 2.136, 2.129, 2.163, and those cells' mean density is 5.724 g/cm³."]}, "run_times": ["r²SCAN response to a field in our DFT code, 4 runs (99 to 101 atoms): 27 to 30 s each on one H100."]}